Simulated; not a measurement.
{"reaction": "MoCpH(CO)3 + NH3 → MoCp(NH2)(CO)3 + H2", "what": "Exchange of H in tricarbonyl(cyclopentadienyl)hydridomolybdenum with NH3, in the gas", "ligands": {"Cp": "cyclopentadienyl", "CO": "carbonyl", "NH2": "amido"}, "about": "Each species is calculated as one uncharged molecule in vacuum, in its lowest form found, whatever its form in a real solid, liquid or vapour. Molecules are chosen to fill series, and some have never been made.", "series": ["Exchange of X in MoCp(CO)3X with NH3, in the gas"], "method": {"program": "The DFT code, in Gaussian basis sets, with all electrons and scalar relativity (X2C).", "structures": "Shapes, conformers and spins were searched with the learned potential OrbMol-v2. The lowest few of each spin were then relaxed in PBE0-D3(BJ), which also gave the harmonic vibrations. That used x2c-TZVPPall on C and H, and the energies' basis on other atoms.", "energies": "Single points on those structures, each with a search for lower electronic states, in x2c-TZVPPall (quadruple zeta from K on) with added diffuse functions, and with no counterpoise correction. Open shells are unrestricted, and so is a singlet where that lowers it. Each species has the spin that is lowest in ωB97M-V, which is the main method. ωB97M(2) is a double hybrid. Its second-order term can fail badly for a partly filled d shell, above all in the first row.", "CCSD(T)": "On restricted Hartree–Fock orbitals, in x2c-TZVPPall, plus MP2's change on going to x2c-QZVPPall with added diffuse functions. Hf to Hg instead have cc-pwCVTZ-PP and cc-pwCVQZ-PP, with core potentials. The valence is correlated, with any shells just under it, and the rest is frozen. It isn't extrapolated to a complete basis.", "thermal_terms": "An ideal gas at 1 bar, of rigid rotors with PBE0-D3(BJ)'s unscaled harmonic vibrations. The entropy of modes under about 100 cm⁻¹ is damped by Grimme's formula. Only one conformer counts, so entropies and free energies of floppy molecules are rough. All the methods share these terms, and the spin–orbit shift.", "charges_and_bond_orders": "Intrinsic charges and spin populations come from the DFT code's own form of intrinsic atomic orbitals, and bond orders are Wiberg–Mayer indices in similar orbitals.", "spin_orbit_coupling": "Its shift is that of self-consistent two-component PBE0, in a triple-zeta basis with spin–orbit core potentials on heavy atoms. A light degenerate radical has its first-order lowering instead, and a free F, Cl or Br atom has its hydride's shift plus that lowering (an atom's from the DFT code's built-in PBE atom)."}, "check_against_measurements": "This reaction counts as unchecked, as the check had too few cases like it. On 30 measured exchange enthalpies (nearly all the mean, per ligand, of replacing all of a centre's halides, methyls or hydrides with HF or water), ωB97M-V is off by a mean of 5 kJ/mol (11%), and passes the marks that were set beforehand.", "check_of_the_search": "Of 139 random reactions that were searched again, with 2.5 times the effort and other random starts, 0 of 263 species and 2 of 32 saddles came out over 4 kJ/mol lower. The largest fall in a barrier was 41 kJ/mol (13%). The reaction enthalpies moved by a mean of 0.1 kJ/mol (0.04%). That leaves out 1 whose repeat hadn't ended.", "products_less_reactants": {"enthalpy_at_298_K_kJ_per_mol": {"ωB97M-V": 92.0, "PBE0-D3(BJ)": 95.8, "r²SCAN-D4": 79.4, "ωB97M(2)": 87.4, "CCSD(T)": 86.4}, "agreement": "The 5 values agree on its sign. They span 16 kJ/mol, or 18% of ωB97M-V's.", "its_parts_kJ_per_mol": {"ωB97M-V electronic energy": 103.4, "spin–orbit shift": 0.0, "PBE0-D3(BJ) zero-point energy": -14.7, "heating to 298 K": 3.4}, "PBE0-D3(BJ)_entropy_at_298_K_J_per_mol_K": -42, "ωB97M-V_Gibbs_energy_at_1_bar_kJ_per_mol": {"298 K": 104, "500 K": 112, "700 K": 118}, "D3(BJ)_dispersion's_part_of_PBE0's_value_kJ_per_mol": -7.8}, "barrier": {"path": "One step, in the reactant's spin, in which one molecule of the co-reactant binds to the centre, and passes a hydrogen to the leaving ligand's donor atom. No other mechanism was searched, and one may be faster. Any complex of the two reactants isn't calculated here. Where a Lewis acid meets a base such as NH3 or H2O, the barrier from their complex can be higher by 100 kJ/mol or more.", "search": "It's the lowest found in 24 tries with the learned potential OrbMol-v2, refined in PBE0-D3(BJ). Only the potential's own saddle, which lies close by, was followed downhill to both sides.", "check_against_measurements": "This kind of step is unchecked, as the check had no such case. A check on 9 measured activation energies (of β-hydride elimination from alkyls of B, Al and Ga, and of the decay of SiH4, Si2H6 and GeH4) missed its marks, as only 5 gave a saddle in PBE0. With ωB97M-V added for such saddles, 9 of the same cases give one, and ωB97M-V is off by a mean of 10 kJ/mol (6.3%), and most on Si2H6, whose saddle lies under its products. Its changes between like molecules are 83% off, and too few are clear for a verdict.", "from_the_separate_reactants_to_the_saddle_without_tunnelling": {"enthalpy_at_298_K_kJ_per_mol": {"ωB97M-V": 281.5, "PBE0-D3(BJ)": 274.8, "r²SCAN-D4": 260.8, "ωB97M(2)": 280.0, "CCSD(T)": 274.1}, "agreement": "The 5 values agree on its sign. They span 21 kJ/mol, or 7% of ωB97M-V's.", "its_parts_kJ_per_mol": {"ωB97M-V electronic energy": 292.1, "spin–orbit shift": 0.0, "PBE0-D3(BJ) zero-point energy": -7.6, "heating to 298 K": -2.9}, "PBE0-D3(BJ)_entropy_at_298_K_J_per_mol_K": -151, "ωB97M-V_Gibbs_energy_at_1_bar_kJ_per_mol": {"298 K": 326, "500 K": 357, "700 K": 387}, "D3(BJ)_dispersion's_part_of_PBE0's_value_kJ_per_mol": -16.0}, "saddle_in_PBE0-D3(BJ)": {"imaginary_wavenumber_cm⁻¹": 1143, "breaking": [{"bond": "N–H", "length_Å": 1.479, "order": 0.3}, {"bond": "Mo–H", "length_Å": 1.93, "order": 0.24}], "forming": [{"bond": "H–H", "length_Å": 0.95, "order": 0.49}, {"bond": "Mo–N", "length_Å": 2.114, "order": 0.6}], "moving_hydrogen's_intrinsic_charge_e": 0.18, "centre's_intrinsic_charge_e": 0.6, "atoms_Å": "Mo 0.000 0.000 0.000; C 1.527 1.123 1.534; C 1.352 0.421 2.811; C 1.622 -0.886 2.615; C 1.975 -1.062 1.206; C 2.162 0.211 0.638; H 1.595 2.198 1.443; H 0.974 0.879 3.713; H 1.484 -1.692 3.319; H 2.315 -1.988 0.764; H 2.771 0.449 -0.219; H 0.365 -1.397 -1.280; C 0.620 1.327 -1.422; O 0.926 2.041 -2.254; C -1.017 1.323 1.134; O -1.657 2.015 1.777; C -0.799 -1.376 1.243; O -1.312 -2.133 1.924; N -1.698 -0.246 -1.235; H -0.541 -1.149 -1.419; H -2.576 -0.609 -0.899; H -1.830 0.235 -2.110"}}, "rates": {"method": "Transition-state theory for this one path, with no tunnelling or recrossing, for a free precursor molecule in 100 Pa of the co-reactant. It's capped where the step or its reverse would outrun the collisions of hard spheres 5 Å across. Where the two bind by over about 90 kJ/mol, most of the precursor can be held as their complex, and reacts more slowly than this. It's the forward rate alone, in the high-pressure limit, so a small molecule at a reactor's pressure can be far slower, and a surface far faster. The rates aren't checked against measurements, and an error of 10 kJ/mol changes one 8-fold at 300 °C. The methods share their entropies, whose error can be tenfold too, and isn't in the spread.", "200 °C": {"log10_of_the_rate_per_s": {"ωB97M-V": -29.0, "PBE0-D3(BJ)": -28.3, "r²SCAN-D4": -26.7, "ωB97M(2)": -28.8, "CCSD(T)": -28.2}, "spread_across_methods_in_powers_of_ten": 2.3, "in_ωB97M-V": {"set_by": "the saddle", "ΔH_kJ_per_mol": 283, "log10_of_the_prefactor_of_exp(−ΔH/RT)_per_s": 2.2}}, "300 °C": {"log10_of_the_rate_per_s": {"ωB97M-V": -23.5, "PBE0-D3(BJ)": -22.9, "r²SCAN-D4": -21.6, "ωB97M(2)": -23.3, "CCSD(T)": -22.8}, "spread_across_methods_in_powers_of_ten": 1.9, "in_ωB97M-V": {"set_by": "the saddle", "ΔH_kJ_per_mol": 284, "log10_of_the_prefactor_of_exp(−ΔH/RT)_per_s": 2.4}}, "400 °C": {"log10_of_the_rate_per_s": {"ωB97M-V": -19.6, "PBE0-D3(BJ)": -19.1, "r²SCAN-D4": -18.0, "ωB97M(2)": -19.5, "CCSD(T)": -19.0}, "spread_across_methods_in_powers_of_ten": 1.6, "in_ωB97M-V": {"set_by": "the saddle", "ΔH_kJ_per_mol": 285, "log10_of_the_prefactor_of_exp(−ΔH/RT)_per_s": 2.5}}}, "species": [{"species": "MoCpH(CO)3", "name": "tricarbonyl(cyclopentadienyl)hydridomolybdenum", "formula": "C8H6MoO3", "spin": "singlet", "spins_tried": ["singlet", "triplet", "quintet"], "starts_relaxed": {"by the learned potential": 38, "by DFT, until clearly higher": 3}, "in_PBE0-D3(BJ)": {"bonds_to_the_centre": [{"ligand": "Cp", "count": 1, "binds": "by 5 of its 5 possible donor atoms", "distances_Å": {"Mo–C": [2.329, 2.334, 2.355, 2.358, 2.377]}, "sum_of_those_bonds'_orders": 1.15, "ligand's_intrinsic_charge_e": -0.25}, {"ligand": "H", "count": 1, "distances_Å": {"Mo–H": 1.7}, "bond_order": 0.58, "relaxed_force_constant_N_per_m": 206, "ligand's_intrinsic_charge_e": -0.04}, {"ligand": "CO", "count": 2, "distances_Å": {"Mo–C": 1.963}, "bond_order": 1.03, "relaxed_force_constant_N_per_m": 302, "ligand's_intrinsic_charge_e": -0.06}, {"ligand": "CO", "count": 1, "distances_Å": {"Mo–C": 1.976}, "bond_order": 1.03, "relaxed_force_constant_N_per_m": 277, "ligand's_intrinsic_charge_e": -0.06}], "angles_degrees": {"C–Mo–C": [80, 104], "C–Mo–Cp": [124, 126], "C–Mo–H": [64, 65, 120], "Cp–Mo–H": [117]}, "centre's_charge_e": {"intrinsic": 0.47, "Bader": 1.33}, "dipole_moment_D": 4.08, "highest_filled_level_eV": -6.6, "orbital_gap_eV": 5.54, "zero_point_energy_kJ_per_mol": 308.8, "entropy_at_298_K_J_per_mol_K": 453, "strongest_harmonic_infrared_bands_[cm⁻¹,km/mol]": [[598, 46], [691, 48], [827, 51], [2051, 2179], [2126, 740]], "atoms_Å": "Mo 0.000 0.000 0.000; C 1.655 1.348 0.942; C 0.992 0.700 2.018; C 1.233 -0.688 1.913; C 2.035 -0.909 0.769; C 2.297 0.348 0.166; H 1.689 2.411 0.764; H 0.416 1.184 2.790; H 0.863 -1.447 2.584; H 2.391 -1.866 0.421; H 2.902 0.514 -0.711; H 0.048 -1.159 -1.243; C -0.200 0.723 -1.814; O -0.280 1.140 -2.878; C -1.625 1.097 0.245; O -2.571 1.728 0.379; C -1.356 -1.423 0.094; O -2.114 -2.279 0.153"}}, {"species": "NH3", "name": "ammonia", "formula": "H3N", "smiles": "N", "spin": "singlet"}, {"species": "MoCp(NH2)(CO)3", "name": "amidotricarbonyl(cyclopentadienyl)molybdenum", "formula": "C8H7MoNO3", "spin": "singlet", "spins_tried": ["singlet", "triplet", "quintet"], "starts_relaxed": {"by the learned potential": 46, "by DFT, until clearly higher": 4}, "in_PBE0-D3(BJ)": {"bonds_to_the_centre": [{"ligand": "Cp", "count": 1, "binds": "by 5 of its 5 possible donor atoms", "distances_Å": {"Mo–C": [2.317, 2.318, 2.383, 2.383, 2.431]}, "sum_of_those_bonds'_orders": 1.22, "ligand's_intrinsic_charge_e": -0.21}, {"ligand": "NH2", "count": 1, "distances_Å": {"Mo–N": 2.123}, "bond_order": 0.68, "relaxed_force_constant_N_per_m": 153, "ligand's_intrinsic_charge_e": -0.33}, {"ligand": "CO", "count": 3, "distances_Å": {"Mo–C": 1.982}, "bond_order": 0.97, "relaxed_force_constant_N_per_m": 255, "ligand's_intrinsic_charge_e": -0.04}], "angles_degrees": {"C–Mo–C": [77, 104], "C–Mo–Cp": [112, 128], "C–Mo–N": [78, 139], "Cp–Mo–N": [109]}, "centre's_charge_e": {"intrinsic": 0.68, "Bader": 1.53}, "dipole_moment_D": 2.8, "highest_filled_level_eV": -5.94, "orbital_gap_eV": 4.22, "zero_point_energy_kJ_per_mol": 358.3, "entropy_at_298_K_J_per_mol_K": 473, "strongest_harmonic_infrared_bands_[cm⁻¹,km/mol]": [[570, 45], [609, 60], [819, 81], [2050, 2014], [2124, 785]], "atoms_Å": "Mo 0.000 0.000 0.000; C -0.542 -2.313 0.184; C -0.155 -1.922 1.480; C -1.034 -0.921 1.939; C -2.006 -0.704 0.923; C -1.701 -1.566 -0.163; H -0.062 -3.063 -0.424; H 0.734 -2.252 1.991; H -0.994 -0.429 2.897; H -2.845 -0.029 0.982; H -2.268 -1.662 -1.075; N 2.009 -0.128 0.675; H 2.725 -0.333 -0.009; H 2.368 0.634 1.234; C 0.994 -0.062 -1.713; O 1.566 -0.135 -2.700; C 0.324 1.838 0.668; O 0.502 2.887 1.086; C -1.107 1.121 -1.204; O -1.709 1.792 -1.910"}}, {"species": "H2", "name": "hydrogen", "formula": "H2", "smiles": "[H][H]", "spin": "singlet"}], "run_times": ["search over shapes, conformers and spins, with the learned potential OrbMol-v2, 4 runs (2 to 20 atoms): 10 to 355 s each on 4 vCPUs (AMD EPYC).", "PBE0-D3(BJ) relaxations and vibrations, in the DFT code, 2 runs (18 to 20 atoms): 489 to 709 s each on 8 vCPUs (AMD EPYC).", "single points in four functionals, with PBE0's charges and bond orders, in the DFT code, 2 runs (18 to 20 atoms): 162 to 216 s each on 8 vCPUs (AMD EPYC).", "PBE0-D3(BJ) relaxations and vibrations, in the DFT code, 2 runs (2 to 4 atoms): 3 to 7 s each on 4 vCPUs (AMD EPYC).", "single points in four functionals, with PBE0's charges and bond orders, in the DFT code, 2 runs (2 to 4 atoms): 10 to 15 s each on 4 vCPUs (AMD EPYC).", "PBE0 single points without and with spin–orbit coupling, in the DFT code, 3 runs (18 to 22 atoms): 15 to 59 s each on 8 vCPUs (AMD EPYC, Intel Xeon).", "CCSD(T) in a triple-zeta basis, and MP2 in a quadruple-zeta one, in the DFT code, 3 runs (18 to 22 atoms): 23 to 55 s each on one H100.", "PBE0 single points without and with spin–orbit coupling, in the DFT code, 2 runs (2 to 4 atoms): 3 s each on 4 vCPUs (AMD EPYC).", "CCSD(T) in a triple-zeta basis, and MP2 in a quadruple-zeta one, in the DFT code, 2 runs (2 to 4 atoms): 3 s each on 4 vCPUs (AMD EPYC).", "search for the saddle point, with the learned potential OrbMol-v2 (22 atoms): 587 s on 4 vCPUs (AMD EPYC).", "PBE0-D3(BJ) saddle search and vibrations, in the DFT code (22 atoms): 409 s on 16 vCPUs (AMD EPYC).", "single points in four functionals, with PBE0's charges and bond orders, in the DFT code (22 atoms): 258 s on 16 vCPUs (AMD EPYC)."]}